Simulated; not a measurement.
{"title": "First ligand exchange, on Ge(100)-(2×1), with one OH and one H on each dimer, and every OH on the same side of the row: ZrCl₄ binds at O–H and loses Cl as HCl", "sort": "first ligand exchange", "process": "Steps of this sort occur in a precursor's half-cycle of atomic layer deposition. These molecules and this surface are one of many combinations that were calculated for comparison, and need not be a working process.", "equation": "O–H* + ZrCl₄ → O–ZrCl₃* + HCl", "notation": "A star marks what is bound to the surface.", "surface": "Ge(100)-(2×1), with one OH and one H on each dimer, and every OH on the same side of the row", "molecules": ["ZrCl₄, zirconium tetrachloride", "HCl, hydrogen chloride"], "series": [{"series": "on several surfaces: ZrCl₄ binds at X–H and loses Cl as HCl", "what_changes": "the surface", "here": "Ge(100)-(2×1), with one OH and one H on each dimer, and every OH on the same side of the row"}, {"series": "on Ge(100)-(2×1), with one OH and one H on each dimer, and every OH on the same side of the row: MCl₄ binds at O–H and loses Cl as HCl", "what_changes": "the central atom M", "here": "Zr"}, {"series": "on Ge(100)-(2×1), with one OH and one H on each dimer, and every OH on the same side of the row: ZrL₄ binds at O–H and loses L as HL", "what_changes": "the ligand L", "here": "Cl"}], "method": {"slab": "The slab was cut from the bulk crystal, with 7 atomic layers and an H-capped back. The lowest 2 layers and their H are held. The best arrangements from annealing with the learned potential PET-MAD-S were at most 0.01 eV lower in DFT. The cell has r²SCAN+rVV10's own lattice constants. For this record DFT relaxed all but the 32 held atoms of the slab's 84 (Ge₅₆H₂₄O₄), in a periodic cell of 11.31 by 11.31 Å at 90° (1.28 nm²) that is 27.5 Å high.", "dft": "Plane-wave PAW DFT in our DFT code, with a cutoff of 540 eV (around which the plane waves fade out), a 2×2 mesh of k-points shifted from Γ by 0.5 and 0.5 of a step, Gaussian smearing of 0.01 eV and a dipole correction. Each gas is one molecule in a box, at the same cutoff. Structures were converged on r²SCAN+rVV10's own forces, to 0.03 eV/Å unless a doubt says otherwise, by our optimiser, in which a learned potential only chooses the next point. Each energy is then a single point with a search for lower electronic states, magnetic ones included. The values in HSE06-D3(BJ), rev-vdW-DF2, RPBE and ωB97M-V are such single points on r²SCAN+rVV10's structures, and not those methods' own minima or saddles. RPBE has no dispersion term, so can put a state that dispersion binds, as it does a large adsorbed molecule, far too high.", "search": "Paths were searched with the potential PET-MAD (PET-MAD-S 1.6, learned from r²SCAN without spin), with D3(BJ) added. From 6 choices of reacting atoms it relaxed 205 poses with the bonds half made, tried to climb from 24 of them to saddles, and drove the bonds from 20 other starts, and found 17 paths, repeats included. The choices were of these sorts: at an OH bonded to one Ge, with that group's own hydrogen; at an OH bonded to one Ge, with that group's own hydrogen, from a start that also touches an OH bonded to one Ge. A second learned potential made 137 further searches for saddles and relaxed 200 poses of the adsorbed gas. The path that is given began as the second potential's proposal. 8 of the lowest paths were then tried in DFT. The record gives one that runs downhill from the gas if there is one, and otherwise the lowest, preferring those without side reactions. Each saddle has a negative curvature in DFT, and was followed down on both sides. A lower path, or another reaction altogether, may exist. Any barrier between the gas and the path's start wasn't searched for in DFT.", "zero_point_terms": "They are harmonic, from the vibrations of 11 atoms at and around the reacting bonds, with all the others held. Each is for r²SCAN+rVV10's own states, and needn't suit a method whose value is between others.", "warnings": "The optimiser's points go through the program's interface for dynamics, which can warn of a trajectory's energy whenever the search jumps to an unrelated structure. A real change of electronic state at a given structure shows against its single point, and is then listed as a doubt."}, "known_errors": ["This sort of step missed our check against measurements. Against 4 measured apparent activation energies, of silanes with silica's OH and of water with Al–CH₃, with zero-point terms added, r²SCAN+rVV10 was off by 0.27 eV on average (31% of their mean size), and too low in 2. On the same structures the error was 0.26 eV (30%) in HSE06-D3(BJ), 0.28 eV (33%) in rev-vdW-DF2, 0.48 eV (56%) in RPBE. Of 5 differences over 0.3 eV between those cases, r²SCAN+rVV10 had the right sign in 3, and was off by 0.45 eV (55%) on average. One reference was measured in supercritical CO₂, and one is our slope through two measured rates. No barrier of a metal precursor, or on a nitride, was checked. As a rough test of energies, one molecule's ligand exchanges in r²SCAN+rVV10 released this share of a whole cycle's measured heat, which includes the film's condensation: 72% for Al₂O₃.", "In 97 random steps of this kind, searched with one potential, a second search with twice the tries found a path more than 0.1 eV lower, or one with no barrier, in 16, where barriers averaged 0.9 eV. Three slower ones hadn't ended, and neither search can find a mechanism that wasn't among its routes.", "On our structures, mostly of non-metals, VASP's single points repeated 133 of r²SCAN+rVV10's barriers to 0.008 eV on average (1% of their mean size), and 159 reaction energies to 0.012 eV (1%). A finer k-mesh moved such values by under 0.01 eV on average (under 1%), and by 0.17 eV at most.", "Energies are electronic ones, extrapolated to no smearing, with no zero-point, thermal or entropy terms and no spin–orbit coupling. They hold for this slab and coverage, and the slab's size wasn't varied for this case."], "reacting_bonds": {"site_and_mechanism": "at an OH bonded to one Ge, with that group's own hydrogen, from a start that also touches an OH bonded to one Ge", "bonds_to_form": ["H76–Cl87", "Zr85–O75"], "bonds_to_break": ["O75–H76"], "pairs_that_the_search_drew_together": ["Zr85–O73"], "bonds_free_to_break_or_stay": ["Zr85–Cl87"]}, "outcome": "One saddle was found on the path. The path's largest rise is from the path's start to the products apart.", "values": [{"quantity": "barrier", "definition": "The energy of the saddle less that of the path's start.", "eV": {"r²SCAN+rVV10": 0.86, "HSE06-D3(BJ)": 0.89, "rev-vdW-DF2": 0.79, "RPBE": 0.76, "ωB97M-V": 0.95}, "agreement": "The slab's 4 methods with dispersion span 0.16 eV, or 19% of r²SCAN+rVV10's value.", "zero_point_term_to_add_eV": {"r²SCAN+rVV10": -0.12}}, {"quantity": "saddle's energy from the gas", "definition": "The energy of the saddle less that of the reactants apart. It's negative where the saddle lies below the gas's level.", "eV": {"r²SCAN+rVV10": -0.77, "HSE06-D3(BJ)": -0.85, "rev-vdW-DF2": -0.61, "RPBE": 0.65, "ωB97M-V": -0.89}, "agreement": "The slab's 4 methods with dispersion agree on the sign, and span 0.28 eV, or 36% of r²SCAN+rVV10's value. RPBE, without dispersion, has the opposite sign to r²SCAN+rVV10.", "zero_point_term_to_add_eV": {"r²SCAN+rVV10": -0.07}}, {"quantity": "reverse barrier", "definition": "The energy of the saddle less that of the path's end.", "eV": {"r²SCAN+rVV10": 0.08, "HSE06-D3(BJ)": 0.1, "rev-vdW-DF2": 0.09, "RPBE": 0.23, "ωB97M-V": 0.09}, "agreement": "The slab's 4 methods with dispersion span 0.02 eV.", "zero_point_term_to_add_eV": {"r²SCAN+rVV10": -0.02}}, {"quantity": "largest rise", "definition": "Each method's own largest rise from one state to a later one, between the reactants and the products, among the states that it calculated. In r²SCAN+rVV10 it's from the path's start to the products apart.", "eV": {"r²SCAN+rVV10": 0.94, "HSE06-D3(BJ)": 0.91, "rev-vdW-DF2": 0.81, "RPBE": 0.76, "ωB97M-V": 0.95}, "agreement": "The slab's 4 methods with dispersion span 0.14 eV, or 15% of r²SCAN+rVV10's value.", "zero_point_term_to_add_eV": {"r²SCAN+rVV10": -0.13}}, {"quantity": "adsorption energy", "definition": "The energy of the path's start less that of the reactants apart. It's negative where the gas binds, before it reacts. Only places near the reacting sites were searched.", "eV": {"r²SCAN+rVV10": -1.63, "HSE06-D3(BJ)": -1.74, "rev-vdW-DF2": -1.4, "RPBE": -0.11, "ωB97M-V": -1.84}, "agreement": "The slab's 4 methods with dispersion agree on the sign, and span 0.44 eV, or 27% of r²SCAN+rVV10's value. RPBE, without dispersion, has the same sign as r²SCAN+rVV10.", "zero_point_term_to_add_eV": {"r²SCAN+rVV10": 0.05}}, {"quantity": "reaction energy", "definition": "The energy of the products apart less that of the reactants apart. It's negative where the step releases energy. The surface after was relaxed from this path's end, and may not be in its lowest form.", "eV": {"r²SCAN+rVV10": -0.69, "HSE06-D3(BJ)": -0.83, "rev-vdW-DF2": -0.59, "RPBE": 0.36, "ωB97M-V": -0.89}, "agreement": "The slab's 4 methods with dispersion agree on the sign, and span 0.30 eV, or 43% of r²SCAN+rVV10's value. RPBE, without dispersion, has the opposite sign to r²SCAN+rVV10.", "zero_point_term_to_add_eV": {"r²SCAN+rVV10": -0.08}}, {"quantity": "reaction energy before anything leaves", "definition": "The energy of the path's end less that of the reactants apart.", "eV": {"r²SCAN+rVV10": -0.85, "HSE06-D3(BJ)": -0.95, "rev-vdW-DF2": -0.7, "RPBE": 0.43, "ωB97M-V": -0.97}, "agreement": "The slab's 4 methods with dispersion agree on the sign, and span 0.27 eV, or 32% of r²SCAN+rVV10's value. RPBE, without dispersion, has the opposite sign to r²SCAN+rVV10.", "zero_point_term_to_add_eV": {"r²SCAN+rVV10": -0.04}}, {"quantity": "desorption energy of what leaves", "definition": "The energy of the products apart less that of the path's end. It includes the surface's relaxation afterwards, and no barrier to it was searched for.", "eV": {"r²SCAN+rVV10": 0.16, "HSE06-D3(BJ)": 0.12, "rev-vdW-DF2": 0.12, "RPBE": -0.07, "ωB97M-V": 0.09}, "agreement": "The slab's 4 methods with dispersion agree on the sign, and span 0.07 eV, or 44% of r²SCAN+rVV10's value. RPBE, without dispersion, has the opposite sign to r²SCAN+rVV10.", "zero_point_term_to_add_eV": {"r²SCAN+rVV10": -0.04}}], "rate_constants": {"about": "log₁₀ of rates in s⁻¹ over one saddle at one site, by harmonic transition-state theory. Each takes its method's energies, and r²SCAN+rVV10's quantum vibrations of the atoms that the zero-point terms cover, with those under 50 cm⁻¹ raised to that. The spread is that of the methods with dispersion. It isn't the whole error, since tunnelling, other paths, anharmonic motion and the other atoms' entropy are left out. None is given where a barrier is too low for the theory, or from a molecule that the method binds by under 3kT. They haven't been checked against measurements, and aren't rates of growth or etching.", "tables": [{"of": "From the path's start over the saddle. The molecule can desorb instead, so this doesn't rank gases by how readily they react.", "rates": [{"celsius": 100, "log10_per_second": {"r²SCAN+rVV10": 2.7, "HSE06-D3(BJ)": 2.3, "rev-vdW-DF2": 3.6, "RPBE": null, "ωB97M-V": 1.5}, "spread_in_decades": 2.1}, {"celsius": 200, "log10_per_second": {"r²SCAN+rVV10": 4.9, "HSE06-D3(BJ)": 4.6, "rev-vdW-DF2": 5.6, "RPBE": null, "ωB97M-V": 3.9}, "spread_in_decades": 1.7}, {"celsius": 300, "log10_per_second": {"r²SCAN+rVV10": 6.3, "HSE06-D3(BJ)": 6.0, "rev-vdW-DF2": 6.9, "RPBE": null, "ωB97M-V": 5.5}, "spread_in_decades": 1.4}, {"celsius": 400, "log10_per_second": {"r²SCAN+rVV10": 7.3, "HSE06-D3(BJ)": 7.1, "rev-vdW-DF2": 7.8, "RPBE": null, "ωB97M-V": 6.6}, "spread_in_decades": 1.2}]}, {"of": "Backwards from the path's end over the saddle. The molecule can desorb instead, so this doesn't rank gases by how readily they react.", "rates": [{"celsius": 100, "log10_per_second": {"r²SCAN+rVV10": 11.7, "HSE06-D3(BJ)": null, "rev-vdW-DF2": null, "RPBE": null, "ωB97M-V": null}}]}]}, "notes": ["A separate search over sites and conformers found no product of this equation alone that lies more than 0.05 eV below this path's."], "states": {"about": "All of these are r²SCAN+rVV10's, unless a key names another method. An atom's number is its place in the cell, and a bonded neighbour is any atom within about 1.3 times the sum of the covalent radii, which at a saddle can be a mere contact. Energies count from the surface before the step, with any arriving gas far away. An imaginary wavenumber is from DFT's curvature along a direction that the optimiser's model gave, so its size is a lower limit. Stiff vibrations are the harmonic ones above 1300 cm⁻¹, of the atoms around the reacting bonds alone. Bader's charges are left out where their basins were doubtful, and on a slab with covalent bonds between like atoms, where their signs can mislead. Löwdin's are on another scale, and are too positive by the electrons that their orbitals miss, as their mean shows. A slab's gap and edges are those of the whole thin slab at its k-points, surface states and underside included, so they aren't the material's own. Those points omit Γ, so they can overstate even the slab's gap, and serve only to compare states. Where a molecule has no bound empty level, its LUMO is a state of its box. The dipole is the whole cell's, and is positive where its positive end is on top.", "in_order": [{"state": "the surface before the step", "is": "a minimum", "lengths_Å": {"O75–H76": 0.96}, "stiff_vibrations_per_cm": [3791, 3794], "bonded_neighbours_Å": {"O73": "H74 0.96, Ge49 1.80", "O75": "H76 0.96, Ge50 1.80", "H76": "O75 0.96"}, "loewdin_charges_e": {"O73": -0.72, "O75": -0.73, "H76": 0.42, "mean of all atoms": 0.03}, "gap_eV": {"r²SCAN+rVV10": 1.4, "HSE06-D3(BJ)": 1.8}, "band_edges_from_the_vacuum_eV": {"r²SCAN+rVV10": {"highest_filled": -5.07, "lowest_empty": -3.67}, "HSE06-D3(BJ)": {"highest_filled": -5.31, "lowest_empty": -3.5}}, "dipole_e_Å": -0.13}, {"state": "the arriving gas", "is": "a molecule of ZrCl₄", "lengths_Å": {"Zr85–Cl87": 2.32}, "bonded_neighbours_Å": {"Zr85": "Cl87 2.32, Cl86 2.32, Cl89 2.32, Cl88 2.32", "Cl87": "Zr85 2.32"}, "loewdin_charges_e": {"Zr85": 1.23, "Cl87": -0.27, "mean of all atoms": 0.03}, "homo_lumo_gap_eV": {"r²SCAN+rVV10": 5.3, "HSE06-D3(BJ)": 6.2}}, {"state": "the path's start", "is": "a minimum", "energy_eV": -1.63, "lengths_Å": {"H76–Cl87": 2.47, "Zr85–O75": 2.31, "O75–H76": 0.97, "Zr85–O73": 2.33, "Zr85–Cl87": 2.42}, "stiff_vibrations_per_cm": [3677, 3741], "bonded_neighbours_Å": {"O73": "H74 0.97, Ge49 1.85, Zr85 2.33", "O75": "H76 0.97, Ge50 1.87, Zr85 2.31", "H76": "O75 0.97", "Zr85": "O75 2.31, O73 2.33, Cl86 2.35, Cl88 2.38, Cl87 2.42, Cl89 2.45", "Cl87": "Zr85 2.42"}, "loewdin_charges_e": {"O73": -0.69, "O75": -0.68, "H76": 0.41, "Zr85": 1.28, "Cl87": -0.37, "mean of all atoms": 0.03}, "gap_eV": {"r²SCAN+rVV10": 1.4, "HSE06-D3(BJ)": 1.81}, "dipole_e_Å": -0.94}, {"state": "the saddle", "is": "a saddle", "energy_eV": -0.77, "lengths_Å": {"H76–Cl87": 1.33, "Zr85–O75": 2.0, "O75–H76": 1.73, "Zr85–O73": 2.31, "Zr85–Cl87": 2.87}, "angles_deg": {"O75–H76–Cl87": 139, "Zr85–Cl87–H76": 64, "H76–O75–Zr85": 87, "Cl87–Zr85–O75": 70}, "imaginary_wavenumber_per_cm": 111, "stiff_vibrations_per_cm": [2341, 3703], "bonded_neighbours_Å": {"O73": "H74 0.97, Ge49 1.86, Zr85 2.31", "O75": "Ge50 1.80, Zr85 2.00", "H76": "Cl87 1.33", "Zr85": "O75 2.00, O73 2.31, Cl86 2.36, Cl89 2.37, Cl88 2.42, Cl87 2.87", "Cl87": "H76 1.33, Zr85 2.87"}, "loewdin_charges_e": {"O73": -0.69, "O75": -0.71, "H76": 0.26, "Zr85": 1.32, "Cl87": -0.14, "mean of all atoms": 0.03}, "gap_eV": {"r²SCAN+rVV10": 1.4, "HSE06-D3(BJ)": 1.8}, "dipole_e_Å": -0.82}, {"state": "the path's end", "is": "a minimum", "energy_eV": -0.85, "lengths_Å": {"H76–Cl87": 1.3, "Zr85–O75": 1.95, "O75–H76": 2.87, "Zr85–O73": 2.34, "Zr85–Cl87": 2.91}, "stiff_vibrations_per_cm": [2737, 3655], "bonded_neighbours_Å": {"O73": "H74 0.97, Ge49 1.85, Zr85 2.34", "O75": "Ge50 1.77, Zr85 1.95", "H76": "Cl87 1.30", "Zr85": "O75 1.95, O73 2.34, Cl86 2.36, Cl89 2.37, Cl88 2.45, Cl87 2.91", "Cl87": "H76 1.30, Zr85 2.91"}, "loewdin_charges_e": {"O73": -0.69, "O75": -0.69, "H76": 0.26, "Zr85": 1.31, "Cl87": -0.08, "mean of all atoms": 0.03}, "gap_eV": {"r²SCAN+rVV10": 1.39, "HSE06-D3(BJ)": 1.79}, "dipole_e_Å": -0.95}, {"state": "the surface after the step", "is": "a minimum", "lengths_Å": {"Zr85–O75": 1.91, "Zr85–O73": 2.26}, "stiff_vibrations_per_cm": [3668], "bonded_neighbours_Å": {"O73": "H74 0.97, Ge49 1.90, Zr85 2.26", "O75": "Ge50 1.81, Zr85 1.91", "Zr85": "O75 1.91, O73 2.26, Cl86 2.35, Cl88 2.43, Cl89 2.44"}, "loewdin_charges_e": {"O73": -0.68, "O75": -0.64, "Zr85": 1.36, "mean of all atoms": 0.03}, "gap_eV": {"r²SCAN+rVV10": 1.4, "HSE06-D3(BJ)": 1.8}, "band_edges_from_the_vacuum_eV": {"r²SCAN+rVV10": {"highest_filled": -5.91, "lowest_empty": -4.51}, "HSE06-D3(BJ)": {"highest_filled": -6.14, "lowest_empty": -4.34}}, "dipole_e_Å": -0.72}, {"state": "the leaving gas", "is": "a molecule of HCl", "lengths_Å": {"H76–Cl87": 1.28}, "stiff_vibrations_per_cm": [2970], "bonded_neighbours_Å": {"H76": "Cl87 1.28", "Cl87": "H76 1.28"}, "loewdin_charges_e": {"H76": 0.28, "Cl87": -0.19, "mean of all atoms": 0.05}, "homo_lumo_gap_eV": {"r²SCAN+rVV10": 7.77, "HSE06-D3(BJ)": 8.29}}]}, "structures": {"about": "Positions in Å of the reacting groups and the atoms that hold them, with the vacuum along +z. The slab is periodic in its plane, so two bonded atoms may be printed a cell apart. The minima and saddles are r²SCAN+rVV10's.", "the path's start": "Ge49 6.27 5.09 15.20; Ge50 9.06 7.81 15.21; O73 5.99 5.65 16.94; H74 5.39 5.09 17.45; O75 8.61 7.79 17.02; H76 9.32 7.33 17.50; Zr85 6.77 7.35 18.33; Cl86 7.34 9.16 19.72; Cl87 8.37 5.71 19.10; Cl88 4.81 6.69 19.51; Cl89 5.84 8.67 16.50", "the saddle": "Ge49 6.32 5.10 15.21; Ge50 9.05 7.79 15.26; O73 6.28 5.69 16.98; H74 5.75 5.14 17.58; O75 8.53 7.71 16.98; H76 9.39 6.61 18.01; Zr85 6.98 7.51 18.22; Cl86 7.58 9.24 19.71; Cl87 9.16 5.84 19.07; Cl88 5.71 6.19 19.81; Cl89 5.42 8.69 16.89", "the path's end": "Ge49 6.30 5.14 15.20; Ge50 9.00 7.83 15.24; O73 6.18 5.81 16.92; H74 5.69 5.25 17.55; O75 8.35 7.86 16.89; H76 9.94 5.74 18.00; Zr85 7.05 7.49 18.29; Cl86 8.04 8.82 19.97; Cl87 9.01 5.40 18.83; Cl88 5.91 5.93 19.81; Cl89 5.28 8.89 17.58"}, "run_times": ["search for the step's paths with the learned potential PET-MAD and D3(BJ) (89 atoms): 2,352 s on 16 vCPUs (AMD EPYC).", "first guesses at the step's saddles with the learned potential PET-MAD and D3(BJ) (89 atoms): 266 s on 16 vCPUs (AMD EPYC).", "searches for saddles and their ends with a learned potential, and not DFT, 3 runs (89 atoms): 9 to 95 s each on one shared H100.", "turning groups about their bonds, with no energies: 4 s on 4 vCPUs (Intel Xeon).", "relaxations with a learned potential, and not DFT, 2 runs (87 to 89 atoms): 20 to 28 s each on one shared H100.", "checks of the proposed structures with the learned potential PET-MAD and D3(BJ), 2 runs (89 atoms): 37 to 249 s each on 8 vCPUs (AMD EPYC, Intel Xeon).", "r²SCAN+rVV10 relaxation in our DFT code, with the learned potential PET-MAD choosing the steps, 11 runs (84 to 89 atoms): 64 to 529 s each on 16 vCPUs (AMD EPYC, Intel Xeon).", "r²SCAN+rVV10 single point in our DFT code, with a search for lower electronic states, 14 runs (84 to 89 atoms): 159 to 588 s each on 16 vCPUs (AMD EPYC, Intel Xeon).", "r²SCAN+rVV10 relaxation of a molecule in our DFT code, with the learned potential PET-MAD choosing the steps, 2 runs (2 to 5 atoms): 11 to 16 s each on 8 vCPUs (AMD EPYC).", "r²SCAN+rVV10 single point of a molecule in our DFT code, with a search for lower electronic states, 2 runs (2 to 5 atoms): 22 to 25 s each on 8 vCPUs (AMD EPYC).", "r²SCAN+rVV10 search for saddles and their ends in our DFT code, with the learned potential PET-MAD choosing the steps (89 atoms): 3,034 s on 16 vCPUs (Intel Xeon).", "search for the lowest product with the learned potential PET-MAD and D3(BJ) (89 atoms): 475 s on 16 vCPUs (AMD EPYC).", "rev-vdW-DF2 single point of a molecule in our DFT code, with a search for lower electronic states, 2 runs (2 to 5 atoms): 12 to 18 s each on 8 vCPUs (AMD EPYC).", "RPBE single point of a molecule in our DFT code, with a search for lower electronic states, 2 runs (2 to 5 atoms): 7 to 8 s each on 8 vCPUs (AMD EPYC).", "HSE06-D3(BJ) single point of a molecule in our DFT code, with a search for lower electronic states, 2 runs (2 to 5 atoms): 12 to 18 s each on 8 vCPUs (AMD EPYC).", "ωB97M-V single point of a molecule in our DFT code, with a search for lower electronic states, 2 runs (2 to 5 atoms): 32 to 43 s each on 8 vCPUs (AMD EPYC).", "rev-vdW-DF2 single point in our DFT code, with a search for lower electronic states (84 atoms): 155 s on 16 vCPUs (AMD EPYC).", "RPBE single point in our DFT code, with a search for lower electronic states (84 atoms): 106 s on 16 vCPUs (AMD EPYC).", "HSE06-D3(BJ) single point in our DFT code, with a search for lower electronic states (84 atoms): 28 s on one H200.", "ωB97M-V single point in our DFT code, with a search for lower electronic states (84 atoms): 53 s on one H200.", "rev-vdW-DF2 single points on 4 structures in our DFT code, with a search for lower electronic states (89 atoms): 576 s on 16 vCPUs (AMD EPYC).", "RPBE single points on 4 structures in our DFT code, with a search for lower electronic states (89 atoms): 430 s on 16 vCPUs (Intel Xeon).", "HSE06-D3(BJ) single points on 4 structures in our DFT code, with a search for lower electronic states (89 atoms): 6,883 s on 16 vCPUs (Intel Xeon).", "a run of our DFT code that needed more memory (87 atoms): 907 s on 16 vCPUs (AMD EPYC).", "ωB97M-V single points on 4 structures in our DFT code, with a search for lower electronic states (89 atoms): 246 s on one H100.", "r²SCAN+rVV10 force constants by finite differences in our DFT code, 5 runs (84 to 89 atoms): 985 to 2,532 s each on 16 vCPUs (AMD EPYC, Intel Xeon, Intel Xeon 6975P-C).", "r²SCAN+rVV10 force constants by finite differences in our DFT code, 2 runs (2 to 5 atoms): 38 to 84 s each on 8 vCPUs (AMD EPYC)."]}